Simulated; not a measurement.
{"material": "Co(0001) on HfO₂(001) (baddeleyite structure)", "family": "metal films on oxides and halides", "design": {"metal": "Co(0001)", "substrate": "HfO2(001)"}, "interface": "Co(0001) on HfO₂(001) (baddeleyite structure)", "metal_structure": "hcp", "model": "A clean film on a clean face, at 0 K. It is strained to a common cell with at least six of its atoms to a layer, and never to a smaller one or a multiple of that, even where the two lattices match, so it usually meets the face at many different sites. The work of adhesion is the work to part them, or twice the metal's surface energy if that is less. The contact angle follows from it by the Young–Dupré equation.", "method": "r²SCAN+rVV10 with PAW at 450 eV, in the DFT code. The learned potential PET-MAD searched for the face's reconstruction and the film's placing, and DFT relaxed the lowest that it found, with the ceramic's lower half held and the film's outer layers rigid. There is no dipole correction. Each material's crystal and surface energy, and an insulator's band edges, were calculated once beforehand, and aren't among this design's timed runs.", "check_against_measurements": {"summary": "The work of adhesion was compared with published wetting, mostly read at second hand (Harding 1970, Ogino 1973, Li 1992, Gladkikh 2015, and others). Nearly all is of liquid drops, whose works were divided by 0.78, the median ratio of the liquids' measured tensions to the calculated surface energies. On 46 pairs, changes were 0.73 J/m² off, against 0.84 for predicting none, but changes of substrate alone were no better than predicting none, and Fe, Co and Ni on silica came out about 1 J/m² too low. So the least change is supported only for a change of metal. A single contact angle, fitted to all pairs, does better, at 0.60. Pairs that reacted in the laboratory were left out, though some are allowed here, such as Ti on MgO. The angle was not scored, and the height and the barrier are unchecked. Three pairs that were found later, on Y₂O₃ and BaTiO₃, were missed by 0.4 to 0.6 J/m², and leave those figures nearly as they are. Only 16 of the listed crystals were compared, so the rest are unchecked, as are films of Sb, Bi and compounds.", "properties": {"work of adhesion": {"bar": "missed, with an error in a change of 0.73 J/m² where at most 0.45 was allowed, and 73% of signs right where 80% were needed", "least_change_taken_as_resolved": "0.8 J/m²"}}, "failed": {"a work of adhesion's change between two substrates": "an error in a change of 0.68 J/m², against a bar of 0.45 and 0.60 for predicting no change"}}, "warnings": ["The pair was screened for reactions by a potential with no spin, which can miss this metal's."], "work_of_adhesion_J_per_m2": 1.57, "work_to_part_J_per_m2": 1.57, "work_to_part_before_sides_relax_J_per_m2": 2.13, "work_to_part_by_PET_MAD_J_per_m2": 1.67, "given_back_as_sides_relax_J_per_m2": {"film": 0.13, "ceramic": 0.43}, "contact_angle_degrees": 113, "metal_surface_energy_J_per_m2": 2.55, "ceramic_surface_energy_mean_of_both_faces_J_per_m2": 2.01, "first_layer_above_highest_ceramic_atom_angstrom": 1.48, "first_layer_to_nearest_ceramic_atom": {"Co–O": {"least_angstrom": 1.98, "mean_angstrom": 2.27, "film_atoms": 15, "film_atoms_near_the_least": 12, "near_means_within_angstrom": 0.35}, "Co–Hf": {"least_angstrom": 2.66, "mean_angstrom": 3.0, "film_atoms": 15, "film_atoms_near_the_least": 8, "near_means_within_angstrom": 0.35}}, "in_the_top_angstrom_of_a_cell_of_the_bare_face": "2 O and 1 Hf", "area_angstrom2": 79.2, "film_principal_strains": [0.0233, -0.0192], "angle_as_laid_between_film_shortest_in_plane_bond_and_face_shortest_repeat_degrees": 16.2, "k_mesh": [4, 3, 1], "electron_barrier_with_HSE06_edges_eV": 1.85, "ceramic_HSE06_gap_on_its_mesh_eV": 5.71, "barrier_range_over_the_middle_atoms_eV": 0.52, "barrier_definition": "The bulk's HSE06 conduction edge, lined up on the electrostatic potential at the slab's middle atoms, less the slab's r²SCAN+rVV10 Fermi level. The range is the span of those atoms' line-ups. That span is between single sites of a thin, relaxed slab, and isn't the mean's error. In 173 test designs the innermost atoms alone moved the mean by at most about 0.25 eV.", "bulk_HSE06_and_r2SCAN_edges_seconds_on_16_CPUs": 60, "crystals": ["HfO₂ is indexed in P21/c, with a = 5.092 Å, b = 5.184 Å, c = 5.259 Å, β = 99.3°, as DFT relaxed it."], "structure_relaxed_by_PET_MAD": {"cell_angstrom": [[5.092, 5.184, 0.0], [-10.185, 5.184, 0.0], [0.0, 0.0, 28.357]], "elements": ["O", "O", "O", "O", "O", "O", "Hf", "Hf", "Hf", "Hf", "Hf", "Hf", "O", "O", "O", "O", "O", "O", "O", "O", "O", "O", "O", "O", "Hf", "Hf", "Hf", "Hf", "Hf", "Hf", "O", "O", "O", "O", "O", "O", "O", "O", "O", "O", "O", "O", "Hf", "Hf", "Hf", "Hf", "Hf", "Hf", "O", "O", "O", "O", "O", "O", "O", "O", "O", "O", "O", "O", "Hf", "Hf", "Hf", "Hf", "Hf", "Hf", "O", "O", "O", "O", "O", "O", "Co", "Co", "Co", "Co", "Co", "Co", "Co", "Co", "Co", "Co", "Co", "Co", "Co", "Co", "Co", "Co", "Co", "Co", "Co", "Co", "Co", "Co", "Co", "Co", "Co", "Co", "Co", "Co", "Co", "Co", "Co", "Co", "Co", "Co", "Co", "Co", "Co", "Co", "Co", "Co", "Co", "Co", "Co", "Co", "Co", "Co", "Co", "Co", "Co", "Co", "Co", "Co", "Co", "Co", "Co", "Co", "Co", "Co", "Co", "Co"], "positions_angstrom": [[-3.605, 6.698, 5.5], [1.488, 1.514, 5.5], [1.488, 6.698, 5.5], [-6.39, 4.166, 5.854], [3.794, 4.166, 5.854], [-1.298, 4.166, 5.854], [-4.824, 5.422, 6.414], [-9.917, 5.422, 6.414], [0.268, 5.422, 6.414], [-2.47, 7.946, 6.657], [2.623, 2.762, 6.657], [-2.47, 2.762, 6.657], [-0.964, 6.73, 7.155], [-6.056, 6.73, 7.155], [-0.964, 1.546, 7.155], [-4.054, 9.055, 7.583], [1.038, 3.871, 7.583], [-4.054, 3.871, 7.583], [-3.684, 6.386, 8.057], [-8.776, 6.386, 8.057], [1.408, 6.386, 8.057], [-6.828, 3.508, 8.587], [3.356, 3.508, 8.587], [-1.736, 3.508, 8.587], [-0.063, 7.555, 8.974], [-5.155, 7.555, 8.974], [-0.063, 2.372, 8.974], [-8.012, 4.947, 9.362], [2.172, 4.947, 9.362], [-2.92, 4.947, 9.362], [-1.264, 6.111, 9.732], [-6.357, 6.111, 9.732], [-1.264, 0.927, 9.732], [-4.505, 9.028, 10.377], [0.587, 3.844, 10.377], [-4.505, 3.844, 10.377], [-4.024, 6.506, 10.704], [1.065, 1.318, 10.676], [1.058, 6.506, 10.695], [-7.243, 4.23, 11.233], [2.939, 4.235, 11.231], [-2.157, 4.264, 11.256], [-0.517, 5.428, 11.621], [-5.592, 5.388, 11.592], [4.589, 5.398, 11.592], [-3.364, 7.998, 12.024], [1.705, 2.824, 11.997], [-3.364, 2.814, 11.995], [-1.67, 6.869, 12.452], [-6.798, 6.8, 12.411], [-1.694, 1.662, 12.392], [-4.921, 9.115, 12.985], [0.19, 3.978, 12.999], [-4.843, 3.958, 12.934], [-4.416, 6.523, 13.426], [0.63, 1.302, 13.325], [0.707, 6.552, 13.423], [-2.514, 8.822, 13.854], [2.564, 3.569, 13.805], [-2.506, 3.568, 13.894], [-0.829, 7.782, 14.286], [-6.097, 7.545, 14.252], [-0.941, 2.371, 14.259], [-8.882, 4.972, 14.575], [1.422, 5.01, 14.607], [-3.52, 5.102, 14.637], [-1.84, 6.223, 15.06], [-7.379, 6.22, 15.048], [3.27, 5.858, 14.93], [-5.26, 4.286, 15.43], [-4.87, 8.607, 15.63], [0.338, 3.406, 15.588], [3.299, 5.518, 16.837], [5.073, 7.132, 16.954], [2.64, 7.822, 17.048], [0.3, 8.468, 16.966], [-2.083, 9.145, 17.104], [-4.479, 9.879, 17.05], [6.758, 8.879, 17.032], [4.359, 9.518, 16.982], [2.004, 10.181, 17.193], [-0.33, 10.799, 16.96], [-2.673, 11.556, 16.909], [0.956, 6.11, 17.043], [3.641, 11.869, 16.87], [1.27, 12.658, 16.984], [-1.054, 13.34, 17.029], [4.717, 5.764, 18.859], [6.476, 7.42, 18.916], [4.055, 8.15, 18.923], [1.659, 8.772, 18.958], [-0.693, 9.504, 18.972], [-3.099, 10.247, 18.906], [8.125, 9.214, 18.855], [5.758, 9.858, 18.945], [3.44, 10.537, 18.935], [0.954, 11.289, 18.921], [-1.375, 11.926, 18.87], [2.366, 6.397, 18.917], [-0.067, 7.122, 18.889], [-2.406, 7.736, 18.888], [0.334, 13.658, 18.986], [3.358, 5.374, 20.853], [5.055, 7.102, 20.853], [2.679, 7.793, 20.853], [0.302, 8.484, 20.853], [-2.074, 9.175, 20.853], [-4.45, 9.867, 20.853], [6.752, 8.83, 20.853], [4.376, 9.521, 20.853], [2.0, 10.212, 20.853], [-0.377, 10.903, 20.853], [-2.753, 11.595, 20.853], [0.981, 6.065, 20.853], [3.697, 11.94, 20.853], [1.321, 12.631, 20.853], [-1.056, 13.322, 20.853], [4.716, 5.72, 22.856], [6.413, 7.447, 22.856], [4.037, 8.139, 22.856], [1.66, 8.83, 22.856], [-0.716, 9.521, 22.856], [-3.092, 10.212, 22.856], [8.11, 9.175, 22.856], [5.734, 9.867, 22.856], [3.358, 10.558, 22.856], [0.981, 11.249, 22.856], [-1.395, 11.94, 22.856], [2.339, 6.411, 22.856], [-0.037, 7.102, 22.856], [-2.414, 7.793, 22.856], [0.302, 13.668, 22.856]]}, "structure_relaxed_by_DFT": {"cell_angstrom": [[5.092, 5.184, 0.0], [-10.185, 5.184, 0.0], [0.0, 0.0, 28.357]], "elements": ["O", "O", "O", "O", "O", "O", "Hf", "Hf", "Hf", "Hf", "Hf", "Hf", "O", "O", "O", "O", "O", "O", "O", "O", "O", "O", "O", "O", "Hf", "Hf", "Hf", "Hf", "Hf", "Hf", "O", "O", "O", "O", "O", "O", "O", "O", "O", "O", "O", "O", "Hf", "Hf", "Hf", "Hf", "Hf", "Hf", "O", "O", "O", "O", "O", "O", "O", "O", "O", "O", "O", "O", "Hf", "Hf", "Hf", "Hf", "Hf", "Hf", "O", "O", "O", "O", "O", "O", "Co", "Co", "Co", "Co", "Co", "Co", "Co", "Co", "Co", "Co", "Co", "Co", "Co", "Co", "Co", "Co", "Co", "Co", "Co", "Co", "Co", "Co", "Co", "Co", "Co", "Co", "Co", "Co", "Co", "Co", "Co", "Co", "Co", "Co", "Co", "Co", "Co", "Co", "Co", "Co", "Co", "Co", "Co", "Co", "Co", "Co", "Co", "Co", "Co", "Co", "Co", "Co", "Co", "Co", "Co", "Co", "Co", "Co", "Co", "Co"], "positions_angstrom": [[-3.605, 6.698, 5.5], [1.488, 1.514, 5.5], [1.488, 6.698, 5.5], [-6.39, 4.166, 5.854], [3.794, 4.166, 5.854], [-1.298, 4.166, 5.854], [-4.824, 5.422, 6.414], [-9.917, 5.422, 6.414], [0.268, 5.422, 6.414], [-2.47, 7.946, 6.657], [2.623, 2.762, 6.657], [-2.47, 2.762, 6.657], [-0.964, 6.73, 7.155], [-6.056, 6.73, 7.155], [-0.964, 1.546, 7.155], [-4.054, 9.055, 7.583], [1.038, 3.871, 7.583], [-4.054, 3.871, 7.583], [-3.684, 6.386, 8.057], [-8.776, 6.386, 8.057], [1.408, 6.386, 8.057], [-6.828, 3.508, 8.587], [3.356, 3.508, 8.587], [-1.736, 3.508, 8.587], [-0.063, 7.555, 8.974], [-5.155, 7.555, 8.974], [-0.063, 2.372, 8.974], [-8.012, 4.947, 9.362], [2.172, 4.947, 9.362], [-2.92, 4.947, 9.362], [-1.264, 6.111, 9.732], [-6.357, 6.111, 9.732], [-1.264, 0.927, 9.732], [-4.505, 9.028, 10.377], [0.587, 3.844, 10.377], [-4.505, 3.844, 10.377], [-4.032, 6.508, 10.671], [1.059, 1.324, 10.651], [1.055, 6.51, 10.676], [-7.256, 4.255, 11.228], [2.924, 4.266, 11.224], [-2.176, 4.286, 11.257], [-0.513, 5.431, 11.633], [-5.596, 5.408, 11.608], [4.582, 5.42, 11.605], [-3.372, 8.005, 12.012], [1.707, 2.829, 12.004], [-3.373, 2.819, 12.007], [-1.668, 6.898, 12.376], [-6.789, 6.852, 12.344], [-1.679, 1.716, 12.336], [-4.927, 9.132, 12.95], [0.179, 3.983, 12.981], [-4.872, 3.958, 12.945], [-4.452, 6.498, 13.366], [0.632, 1.311, 13.295], [0.678, 6.526, 13.395], [-2.546, 8.796, 13.821], [2.573, 3.588, 13.784], [-2.554, 3.546, 13.894], [-0.907, 7.705, 14.27], [-6.082, 7.582, 14.236], [-0.935, 2.413, 14.238], [-8.866, 4.98, 14.544], [1.452, 5.023, 14.616], [-3.666, 5.034, 14.605], [-2.005, 6.173, 14.966], [-7.327, 6.194, 14.939], [3.263, 5.912, 14.868], [-5.416, 4.2, 15.434], [-4.861, 8.649, 15.552], [0.413, 3.367, 15.505], [3.382, 5.48, 16.914], [5.195, 7.103, 17.025], [2.696, 7.817, 17.119], [0.417, 8.426, 16.999], [-1.955, 9.147, 17.054], [-4.376, 9.911, 17.118], [6.857, 8.834, 17.097], [4.467, 9.457, 16.977], [2.126, 10.179, 17.212], [-0.213, 10.87, 16.999], [-2.575, 11.558, 16.906], [0.967, 6.109, 17.105], [3.728, 11.862, 16.898], [1.379, 12.648, 16.985], [-1.007, 13.388, 17.111], [4.815, 5.722, 18.988], [6.569, 7.398, 18.979], [4.168, 8.124, 18.985], [1.783, 8.804, 19.043], [-0.581, 9.508, 18.989], [-2.949, 10.207, 18.972], [8.241, 9.188, 19.015], [5.865, 9.84, 19.005], [3.534, 10.558, 19.033], [1.098, 11.258, 19.01], [-1.264, 11.917, 18.948], [2.472, 6.367, 18.989], [0.068, 7.107, 19.028], [-2.272, 7.768, 18.939], [0.448, 13.641, 19.019], [3.416, 5.382, 21.045], [5.113, 7.11, 21.045], [2.736, 7.801, 21.045], [0.36, 8.492, 21.045], [-2.016, 9.183, 21.045], [-4.393, 9.874, 21.045], [6.81, 8.838, 21.045], [4.434, 9.529, 21.045], [2.058, 10.22, 21.045], [-0.319, 10.911, 21.045], [-2.695, 11.602, 21.045], [1.039, 6.073, 21.045], [3.755, 11.948, 21.045], [1.379, 12.639, 21.045], [-0.998, 13.33, 21.045], [4.774, 5.727, 23.049], [6.471, 7.455, 23.049], [4.094, 8.146, 23.049], [1.718, 8.838, 23.049], [-0.658, 9.529, 23.049], [-3.035, 10.22, 23.049], [8.168, 9.183, 23.049], [5.792, 9.874, 23.049], [3.416, 10.566, 23.049], [1.039, 11.257, 23.049], [-1.337, 11.948, 23.049], [2.397, 6.418, 23.049], [0.021, 7.11, 23.049], [-2.356, 7.801, 23.049], [0.36, 13.676, 23.049]]}, "run_times": ["search of a film's placings with PET-MAD (132 atoms): 154 s on 16 vCPUs (AMD EPYC).", "r²SCAN+rVV10 relaxation of a slab (132 atoms): 1,235 s on 60 vCPUs (AMD EPYC).", "r²SCAN+rVV10 relaxation of a slab, 4 runs (60 to 72 atoms): 156 to 1,967 s each on 16 vCPUs (Intel Xeon).", "r²SCAN+rVV10 levels of a slab (132 atoms): 299 s on 60 vCPUs (AMD EPYC)."]}